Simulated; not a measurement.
{"formula": "HgCd2Se2S", "space_group": "Cmc2_1", "property": "second-order optical susceptibility", "method": {"name": "r²SCAN perturbation theory to third order, for the electrons at low frequency with the ions held, on the structure from r²SCAN+rVV10", "program": "The DFT code, with our own scripts for the figures over directions", "known_error": "The error of these figures isn't known, since our tests against measurement counted no such run."}, "notes": ["The response has local fields but no excitons, and keeps r²SCAN's own gap, which is about 0.7 eV on its k-mesh, though a mesh can miss the band edges.", "The values leave out spin–orbit coupling.", "The remaining notes are on the crystal's structure and ground state.", "Without spin–orbit coupling, a narrow gap in r²SCAN+rVV10 of a compound of Sb, Te, Hg or Tl can be too wide as well as too narrow."], "caution": "Some of these results are doubtful; see the notes after them.", "values": {"powder_d_pm_per_V": null, "largest_d_with_pump_and_harmonic_polarised_alike_pm_per_V": null}, "structure": {"cell": {"a": 12.792, "b": 7.381, "c": 6.971}, "sites": [["Hg", "4a", 0, 0.1589, 0], ["Cd", "8b", 0.162, 0.328, 0.4823], ["Se", "8b", 0.166, 0.3331, 0.8616], ["S", "4a", 0, 0.1644, 0.3664]], "relaxed_in": "r²SCAN+rVV10", "starting_structure": "a calculated one from the Alexandria database"}, "ground_state": {"method": "r²SCAN+rVV10", "program": "dft", "energy_above_hull_meV_per_atom": 29, "magnetic_order": "none"}, "notes_on_the_results": {"notes": ["This run failed a check, so its figures are only in these notes, as calculated, and aren't given as values. In r²SCAN+rVV10 the least direct gap is only 0.66 eV, under our limit of 0.7 eV, below which a response of third order depends strongly on the gap, and may not be converged.", "d = χ⁽²⁾/2 in pm/V, with x, y and z along a, b and c: d₃₃ = +60.6, d₃₂ = −24.2, d₃₁ = −22.7, and symmetry gives the rest.", "Kurtz and Perry's root mean square over orientations, as for a powder, is 29.0 pm/V. With the pump and its harmonic polarised alike, d reaches 60.6 pm/V, along c.", "The electrons' refractive index at low frequency is 2.685 for light polarised along a, 2.692 along b and 2.715 along c. Miller's ratio, the powder's d over the cube of the mean susceptibility of 6.27, is 0.117 pm/V. The run bounds its own numerical error at 0.09 pm/V in an entry of d."]}, "run_times": {"this_property": ["r²SCAN DFPT Raman tensors and χ⁽²⁾ with their ground state (12 atoms, 36 k-points, 6×6×6 k-mesh for the density and further k-points of its own for the field's response): 26 min on 16 vCPUs (Intel Xeon)."]}}